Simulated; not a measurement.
{"material": "amorphous Zr₀.₇Sc₀.₃O₁.₈₅ on 4H-SiC", "family": "amorphous insulators on GaN and silicon carbide", "design": {"channel": "4H-SiC", "host": "Zr", "guest": "Sc", "share": 0.3, "nitrogen": 0}, "what": "one periodic stack of amorphous Zr₀.₇Sc₀.₃O₁.₈₅ and 4H-SiC(0001), with two interfaces", "formula": "Sc10Zr23C120H24O73Si120", "method": "Quenched from the melt with the learned potential PET-MAD, and partly relaxed in r²SCAN with the channel's inner planes held. The barriers use this stack's line-up, HSE06 edges for the channel, and dielectric-dependent PBE0 edges for the vibrating glass. The channel is two mirrored halves, whose backs are capped with hydrogen and face each other across a gap.", "check_against_measurements": {"summary": "Barriers for holes were compared with 18 photoemission values from three groups, mostly of simple oxides on GaN. A change of insulator within one group's values was 0.63 eV off, against 1.03 eV for predicting no change, but among the metal oxides alone it was hardly better than predicting no change. Barriers for electrons failed the same check (1.6 eV off, no better than no change), and oxynitrides, the interface's own dipole and the other properties are unchecked.", "properties": {"barrier for holes": {"bar": "missed, with an error in a change of 0.63 eV, where 0.5 was allowed and predicting no change gives 1.03", "least_change_taken_as_resolved": "0.65 eV"}}, "failed": {"barrier for electrons": "an error in a change of 1.63 eV, against a bar of 0.50 and 1.60 for predicting no change"}}, "known_limit": "Against 12 measured cases on GaN and SiC, ten of this method's conduction edges were within about 0.8 eV, as often high as low. MgO's was about 3 eV too low, and that of an oxide of Al and Ti 1.5 eV too high. So a change in the barrier for electrons between insulators was no better than predicting none.", "caveats": ["By our own rule, a cell is partly crystallised if its cations' strongest Bragg peak is over half a perfect crystal's. Glassy ones have 0.15 to 0.4 of it, and some lie between.", "The hybrid's gaps of these glasses can miss those of real films by about 2 eV either way. Silica's is 9.9 eV against a measured 8.9 (Afanas'ev and Stesmans, 2000), and MgO's barriers on GaN are 2.3 eV for holes and 0.1 for electrons, against a measured 1.2 and 2.8 (Supardan and colleagues, 2019)."], "quench_ps": 13.8, "partly_crystallised": false, "strongest_bragg_peak_of_the_cations": 0.266, "barriers_ev": {"electrons": 0.571, "holes": 1.978}, "r2scan_gap_at_one_k_point_ev": 2.863, "largest_force_left_ev_angstrom": 0.103, "structure_from_learned_potential": {"lattice_angstrom": [[9.228, 5.328, 0.0], [-9.228, 5.328, 0.0], [0.0, 0.0, 44.015]], "sites_fractional": [["Si", 0.9956, 0.4998, 0.6237], ["Si", 0.1649, 0.8342, 0.6215], ["Si", 0.0019, 0.0022, 0.6234], ["Si", 0.1645, 0.3324, 0.6227], ["Si", 0.3323, 0.6647, 0.6207], ["Si", 0.3339, 0.1676, 0.6229], ["Si", 0.4974, 0.4985, 0.6244], ["Si", 0.666, 0.8312, 0.6222], ["Si", 0.4968, 0.9962, 0.623], ["Si", 0.6638, 0.3328, 0.6236], ["Si", 0.831, 0.6669, 0.6236], ["Si", 0.833, 0.1692, 0.6227], ["C", 0.1636, 0.6658, 0.6086], ["C", 0.3326, 0.0007, 0.6084], ["C", 0.1672, 0.1673, 0.6086], ["C", 0.332, 0.4973, 0.6083], ["C", 0.4996, 0.8328, 0.6078], ["C", 0.499, 0.3335, 0.6091], ["C", 0.6642, 0.6633, 0.6086], ["C", 0.8345, 0.0019, 0.6092], ["C", 0.6642, 0.1657, 0.6094], ["C", 0.8303, 0.4995, 0.609], ["C", 0.9977, 0.8339, 0.6087], ["C", 0.9993, 0.3353, 0.6086], ["Si", 0.1656, 0.6662, 0.5654], ["Si", 0.3333, 0.0003, 0.5654], ["Si", 0.1668, 0.1667, 0.5656], ["Si", 0.3334, 0.4992, 0.5655], ["Si", 0.5001, 0.8334, 0.5652], ["Si", 0.5, 0.3337, 0.5658], ["Si", 0.666, 0.6654, 0.5657], ["Si", 0.8338, 0.0005, 0.5658], ["Si", 0.6662, 0.1665, 0.5659], ["Si", 0.8326, 0.4999, 0.5658], ["Si", 0.9992, 0.8335, 0.5656], ["Si", 1.0, 0.3339, 0.5656], ["C", 0.1667, 0.5, 0.5512], ["C", 0.3333, 0.8333, 0.5512], ["C", 0.1667, 1.0, 0.5512], ["C", 0.3333, 0.3333, 0.5512], ["C", 0.5, 0.6667, 0.5512], ["C", 0.5, 0.1667, 0.5512], ["C", 0.6667, 0.5, 0.5512], ["C", 0.8333, 0.8333, 0.5512], ["C", 0.6667, 1.0, 0.5512], ["C", 0.8333, 0.3333, 0.5512], ["C", 0.0, 0.6667, 0.5512], ["C", 0.0, 0.1667, 0.5512], ["Si", 0.1667, 0.5, 0.5082], ["Si", 0.3333, 0.8333, 0.5082], ["Si", 0.1667, 1.0, 0.5082], ["Si", 0.3333, 0.3333, 0.5082], ["Si", 0.5, 0.6667, 0.5082], ["Si", 0.5, 0.1667, 0.5082], ["Si", 0.6667, 0.5, 0.5082], ["Si", 0.8333, 0.8333, 0.5082], ["Si", 0.6667, 1.0, 0.5082], ["Si", 0.8333, 0.3333, 0.5082], ["Si", 0.0, 0.6667, 0.5082], ["Si", 0.0, 0.1667, 0.5082], ["C", 0.1667, 0.6667, 0.4939], ["C", 0.3333, 0.0, 0.4939], ["C", 0.1667, 0.1667, 0.4939], ["C", 0.3333, 0.5, 0.4939], ["C", 0.5, 0.8333, 0.4939], ["C", 0.5, 0.3333, 0.4939], ["C", 0.6667, 0.6667, 0.4939], ["C", 0.8333, 0.0, 0.4939], ["C", 0.6667, 0.1667, 0.4939], ["C", 0.8333, 0.5, 0.4939], ["C", 0.0, 0.8333, 0.4939], ["C", 0.0, 0.3333, 0.4939], ["Si", 0.1667, 0.6667, 0.451], ["Si", 0.3333, 0.0, 0.451], ["Si", 0.1667, 0.1667, 0.451], ["Si", 0.3333, 0.5, 0.451], ["Si", 0.5, 0.8333, 0.451], ["Si", 0.5, 0.3333, 0.451], ["Si", 0.6667, 0.6667, 0.451], ["Si", 0.8333, 0.0, 0.451], ["Si", 0.6667, 0.1667, 0.451], ["Si", 0.8333, 0.5, 0.451], ["Si", 0.0, 0.8333, 0.451], ["Si", 0.0, 0.3333, 0.451], ["C", 1.0, 0.5, 0.4368], ["C", 0.1667, 0.8333, 0.4368], ["C", 0.0, 0.0, 0.4368], ["C", 0.1667, 0.3333, 0.4368], ["C", 0.3333, 0.6667, 0.4368], ["C", 0.3333, 0.1667, 0.4368], ["C", 0.5, 0.5, 0.4368], ["C", 0.6667, 0.8333, 0.4368], ["C", 0.5, 1.0, 0.4368], ["C", 0.6667, 0.3333, 0.4368], ["C", 0.8333, 0.6667, 0.4368], ["C", 0.8333, 0.1667, 0.4368], ["Si", 1.0, 0.5, 0.3938], ["Si", 0.1667, 0.8333, 0.3938], ["Si", 0.0, 0.0, 0.3938], ["Si", 0.1667, 0.3333, 0.3938], ["Si", 0.3333, 0.6667, 0.3938], ["Si", 0.3333, 0.1667, 0.3938], ["Si", 0.5, 0.5, 0.3938], ["Si", 0.6667, 0.8333, 0.3938], ["Si", 0.5, 1.0, 0.3938], ["Si", 0.6667, 0.3333, 0.3938], ["Si", 0.8333, 0.6667, 0.3938], ["Si", 0.8333, 0.1667, 0.3938], ["C", 0.1667, 0.6667, 0.3795], ["C", 0.3333, 0.0, 0.3795], ["C", 0.1667, 0.1667, 0.3795], ["C", 0.3333, 0.5, 0.3795], ["C", 0.5, 0.8333, 0.3795], ["C", 0.5, 0.3333, 0.3795], ["C", 0.6667, 0.6667, 0.3795], ["C", 0.8333, 0.0, 0.3795], ["C", 0.6667, 0.1667, 0.3795], ["C", 0.8333, 0.5, 0.3795], ["C", 0.0, 0.8333, 0.3795], ["C", 0.0, 0.3333, 0.3795], ["H", 0.1667, 0.6667, 0.3552], ["H", 0.3333, 0.0, 0.3552], ["H", 0.1667, 0.1667, 0.3552], ["H", 0.3333, 0.5, 0.3552], ["H", 0.5, 0.8333, 0.3552], ["H", 0.5, 0.3333, 0.3552], ["H", 0.6667, 0.6667, 0.3552], ["H", 0.8333, 0.0, 0.3552], ["H", 0.6667, 0.1667, 0.3552], ["H", 0.8333, 0.5, 0.3552], ["H", 0.0, 0.8333, 0.3552], ["H", 0.0, 0.3333, 0.3552], ["Si", 0.9986, 0.4996, 0.9995], ["Si", 0.1649, 0.832, 0.0004], ["Si", 0.9991, 0.9976, 0.0002], ["Si", 0.1656, 0.3295, 0.0001], ["Si", 0.3302, 0.6655, 0.9993], ["Si", 0.3374, 0.166, 0.9991], ["Si", 0.4961, 0.4995, 0.9998], ["Si", 0.6647, 0.833, 0.9992], ["Si", 0.4984, 0.9987, 0.9993], ["Si", 0.6676, 0.337, 0.0], ["Si", 0.8288, 0.6642, 0.0006], ["Si", 0.8328, 0.1655, 0.9997], ["C", 0.1658, 0.666, 0.0141], ["C", 0.3333, 0.9989, 0.0139], ["C", 0.1675, 0.1638, 0.0136], ["C", 0.3298, 0.4989, 0.0139], ["C", 0.4983, 0.8323, 0.0133], ["C", 0.4992, 0.3343, 0.014], ["C", 0.6635, 0.6663, 0.014], ["C", 0.8324, 0.9982, 0.0139], ["C", 0.6654, 0.1664, 0.0135], ["C", 0.8334, 0.501, 0.0145], ["C", 0.9972, 0.8313, 0.0143], ["C", 0.9997, 0.3321, 0.0137], ["Si", 0.1667, 0.6665, 0.057], ["Si", 0.3336, 0.0, 0.057], ["Si", 0.167, 0.1661, 0.057], ["Si", 0.3326, 0.4999, 0.057], ["Si", 0.4996, 0.8332, 0.0568], ["Si", 0.4997, 0.3335, 0.057], ["Si", 0.6661, 0.6667, 0.0571], ["Si", 0.8331, 0.9995, 0.057], ["Si", 0.6663, 0.1665, 0.0568], ["Si", 0.8334, 0.5003, 0.0573], ["Si", 0.9994, 0.8329, 0.0573], ["Si", 0.9999, 0.3331, 0.0569], ["C", 0.1667, 0.5, 0.0714], ["C", 0.3333, 0.8333, 0.0714], ["C", 0.1667, 1.0, 0.0714], ["C", 0.3333, 0.3333, 0.0714], ["C", 0.5, 0.6667, 0.0714], ["C", 0.5, 0.1667, 0.0714], ["C", 0.6667, 0.5, 0.0714], ["C", 0.8333, 0.8333, 0.0714], ["C", 0.6667, 1.0, 0.0714], ["C", 0.8333, 0.3333, 0.0714], ["C", 0.0, 0.6667, 0.0714], ["C", 0.0, 0.1667, 0.0714], ["Si", 0.1667, 0.5, 0.1144], ["Si", 0.3333, 0.8333, 0.1144], ["Si", 0.1667, 1.0, 0.1144], ["Si", 0.3333, 0.3333, 0.1144], ["Si", 0.5, 0.6667, 0.1144], ["Si", 0.5, 0.1667, 0.1144], ["Si", 0.6667, 0.5, 0.1144], ["Si", 0.8333, 0.8333, 0.1144], ["Si", 0.6667, 1.0, 0.1144], ["Si", 0.8333, 0.3333, 0.1144], ["Si", 0.0, 0.6667, 0.1144], ["Si", 0.0, 0.1667, 0.1144], ["C", 0.1667, 0.6667, 0.1287], ["C", 0.3333, 0.0, 0.1287], ["C", 0.1667, 0.1667, 0.1287], ["C", 0.3333, 0.5, 0.1287], ["C", 0.5, 0.8333, 0.1287], ["C", 0.5, 0.3333, 0.1287], ["C", 0.6667, 0.6667, 0.1287], ["C", 0.8333, 0.0, 0.1287], ["C", 0.6667, 0.1667, 0.1287], ["C", 0.8333, 0.5, 0.1287], ["C", 0.0, 0.8333, 0.1287], ["C", 0.0, 0.3333, 0.1287], ["Si", 0.1667, 0.6667, 0.1716], ["Si", 0.3333, 0.0, 0.1716], ["Si", 0.1667, 0.1667, 0.1716], ["Si", 0.3333, 0.5, 0.1716], ["Si", 0.5, 0.8333, 0.1716], ["Si", 0.5, 0.3333, 0.1716], ["Si", 0.6667, 0.6667, 0.1716], ["Si", 0.8333, 0.0, 0.1716], ["Si", 0.6667, 0.1667, 0.1716], ["Si", 0.8333, 0.5, 0.1716], ["Si", 0.0, 0.8333, 0.1716], ["Si", 0.0, 0.3333, 0.1716], ["C", 1.0, 0.5, 0.1858], ["C", 0.1667, 0.8333, 0.1858], ["C", 0.0, 0.0, 0.1858], ["C", 0.1667, 0.3333, 0.1858], ["C", 0.3333, 0.6667, 0.1858], ["C", 0.3333, 0.1667, 0.1858], ["C", 0.5, 0.5, 0.1858], ["C", 0.6667, 0.8333, 0.1858], ["C", 0.5, 1.0, 0.1858], ["C", 0.6667, 0.3333, 0.1858], ["C", 0.8333, 0.6667, 0.1858], ["C", 0.8333, 0.1667, 0.1858], ["Si", 1.0, 0.5, 0.2288], ["Si", 0.1667, 0.8333, 0.2288], ["Si", 0.0, 0.0, 0.2288], ["Si", 0.1667, 0.3333, 0.2288], ["Si", 0.3333, 0.6667, 0.2288], ["Si", 0.3333, 0.1667, 0.2288], ["Si", 0.5, 0.5, 0.2288], ["Si", 0.6667, 0.8333, 0.2288], ["Si", 0.5, 1.0, 0.2288], ["Si", 0.6667, 0.3333, 0.2288], ["Si", 0.8333, 0.6667, 0.2288], ["Si", 0.8333, 0.1667, 0.2288], ["C", 0.1667, 0.6667, 0.2431], ["C", 0.3333, 0.0, 0.2431], ["C", 0.1667, 0.1667, 0.2431], ["C", 0.3333, 0.5, 0.2431], ["C", 0.5, 0.8333, 0.2431], ["C", 0.5, 0.3333, 0.2431], ["C", 0.6667, 0.6667, 0.2431], ["C", 0.8333, 0.0, 0.2431], ["C", 0.6667, 0.1667, 0.2431], ["C", 0.8333, 0.5, 0.2431], ["C", 0.0, 0.8333, 0.2431], ["C", 0.0, 0.3333, 0.2431], ["H", 0.1667, 0.6667, 0.2675], ["H", 0.3333, 0.0, 0.2675], ["H", 0.1667, 0.1667, 0.2675], ["H", 0.3333, 0.5, 0.2675], ["H", 0.5, 0.8333, 0.2675], ["H", 0.5, 0.3333, 0.2675], ["H", 0.6667, 0.6667, 0.2675], ["H", 0.8333, 0.0, 0.2675], ["H", 0.6667, 0.1667, 0.2675], ["H", 0.8333, 0.5, 0.2675], ["H", 0.0, 0.8333, 0.2675], ["H", 0.0, 0.3333, 0.2675], ["O", 0.2124, 0.6203, 0.7087], ["O", 0.4951, 0.0106, 0.7822], ["O", 0.5005, 0.7161, 0.7986], ["O", 0.8225, 0.8258, 0.9148], ["O", 0.0043, 0.116, 0.8332], ["O", 0.8521, 0.2804, 0.8388], ["O", 0.6692, 0.3453, 0.9633], ["O", 0.3549, 0.3587, 0.7147], ["O", 0.8437, 0.1865, 0.6601], ["Zr", 0.6692, 0.177, 0.8686], ["O", 0.987, 0.6588, 0.9043], ["Zr", 0.4691, 0.3409, 0.8741], ["O", 0.2163, 0.9731, 0.7864], ["O", 0.5874, 0.9912, 0.8448], ["O", 0.1034, 0.3484, 0.7169], ["Zr", 0.8973, 0.9304, 0.7506], ["Zr", 0.9154, 0.1904, 0.8011], ["O", 0.6331, 0.3278, 0.8459], ["Zr", 0.6439, 0.6373, 0.9306], ["O", 0.2732, 0.1902, 0.8528], ["O", 0.0016, 0.9954, 0.9618], ["Sc", 0.1882, 0.1557, 0.9359], ["O", 0.2333, 0.7355, 0.7705], ["O", 0.0858, 0.083, 0.7208], ["Zr", 0.1913, 0.0154, 0.6917], ["Zr", 0.7072, 0.7248, 0.6939], ["O", 0.3144, 0.3268, 0.9083], ["Zr", 0.4912, 0.5108, 0.7992], ["O", 0.0693, 0.3639, 0.7794], ["Sc", 0.0726, 0.0653, 0.8718], ["Zr", 0.5069, 0.3184, 0.697], ["O", 0.6605, 0.519, 0.7133], ["Sc", 0.2058, 0.2977, 0.751], ["O", 0.8325, 0.1907, 0.7188], ["O", 0.6577, 0.3287, 0.6613], ["Zr", 0.4497, 0.8645, 0.8149], ["O", 0.1529, 0.8299, 0.9634], ["Zr", 0.8091, 0.5974, 0.7506], ["Zr", 0.8186, 0.0131, 0.9308], ["O", 0.9513, 0.5566, 0.7793], ["Zr", 0.9657, 0.1482, 0.6924], ["O", 0.915, 0.7669, 0.7165], ["O", 0.1333, 0.9635, 0.9049], ["Sc", 0.0797, 0.757, 0.8017], ["O", 0.4914, 0.5098, 0.9626], ["Zr", 0.134, 0.7849, 0.8703], ["Zr", 0.446, 0.8326, 0.9267], ["Sc", 0.8144, 0.3351, 0.6916], ["O", 0.672, 0.4975, 0.7891], ["O", 0.6207, 0.49, 0.9023], ["Zr", 0.2976, 0.4886, 0.6921], ["O", 0.3296, 0.6655, 0.9614], ["O", 0.0212, 0.0189, 0.661], ["O", 0.307, 0.8238, 0.8979], ["O", 0.4806, 0.9766, 0.66], ["O", 0.4883, 0.4896, 0.6621], ["O", 0.0494, 0.1121, 0.7766], ["Zr", 0.2843, 0.4817, 0.9296], ["O", 0.9664, 0.6136, 0.8386], ["O", 0.4943, 0.996, 0.9612], ["O", 0.3634, 0.1179, 0.7196], ["O", 0.8119, 0.9418, 0.7089], ["O", 0.255, 0.7865, 0.8338], ["Zr", 0.3803, 0.8183, 0.6909], ["O", 0.493, 0.9174, 0.7296], ["Zr", 0.6707, 0.1273, 0.7501], ["O", 0.8192, 0.6667, 0.9626], ["O", 0.4739, 0.6613, 0.913], ["O", 0.7732, 0.2682, 0.7836], ["O", 0.4841, 0.4869, 0.8415], ["Sc", 0.4985, 0.7325, 0.7498], ["O", 0.837, 0.6743, 0.6611], ["O", 0.6853, 0.7261, 0.7481], ["O", 0.7764, 0.0211, 0.7718], ["Sc", 0.0131, 0.674, 0.6895], ["O", 0.3383, 0.1677, 0.661], ["Sc", 0.5789, 0.1887, 0.935], ["O", 0.8313, 0.1543, 0.9627], ["O", 0.6704, 0.8227, 0.6583], ["O", 0.087, 0.9106, 0.8427], ["O", 0.9281, 0.5157, 0.7223], ["O", 0.3469, 0.1644, 0.9617], ["Zr", 0.9987, 0.8065, 0.9346], ["O", 0.6638, 0.836, 0.9613], ["O", 0.6388, 0.9918, 0.909], ["O", 0.132, 0.4783, 0.9065], ["Zr", 0.1841, 0.1104, 0.8108], ["O", 0.2067, 0.8493, 0.7126], ["O", 0.1587, 0.3281, 0.6603], ["Zr", 0.1108, 0.5345, 0.751], ["O", 0.0033, 0.129, 0.9081], ["O", 0.1634, 0.838, 0.6591], ["Sc", 0.9503, 0.4598, 0.9206], ["O", 0.9788, 0.5003, 0.6611], ["O", 0.33, 0.657, 0.6576], ["Sc", 0.3227, 0.9471, 0.7521], ["O", 0.328, 0.53, 0.755], ["O", 0.4887, 0.6907, 0.7043], ["O", 0.1745, 0.3204, 0.9623], ["O", 0.3299, 0.3046, 0.7894], ["O", 0.4947, 0.1724, 0.8931], ["O", 0.7712, 0.2778, 0.9078], ["Zr", 0.8113, 0.4325, 0.8174], ["O", 0.9287, 0.7883, 0.7762], ["O", 0.6416, 0.2648, 0.7215], ["O", 0.9953, 0.4983, 0.963]]}, "structure_after_r2scan": {"lattice_angstrom": [[9.228, 5.328, 0.0], [-9.228, 5.328, 0.0], [0.0, 0.0, 44.015]], "sites_fractional": [["Si", 0.9982, 0.5009, 0.6232], ["Si", 0.1657, 0.8357, 0.6211], ["Si", 0.0044, 0.0033, 0.6234], ["Si", 0.1663, 0.3331, 0.6226], ["Si", 0.3343, 0.6658, 0.621], ["Si", 0.3364, 0.1685, 0.6229], ["Si", 0.4993, 0.4987, 0.624], ["Si", 0.6677, 0.8326, 0.6225], ["Si", 0.498, 0.9967, 0.623], ["Si", 0.6664, 0.3335, 0.6233], ["Si", 0.8331, 0.6683, 0.623], ["Si", 0.8353, 0.1694, 0.623], ["C", 0.1662, 0.6673, 0.6086], ["C", 0.3342, 0.0015, 0.6083], ["C", 0.1695, 0.1683, 0.6086], ["C", 0.3334, 0.4984, 0.6084], ["C", 0.5011, 0.8333, 0.608], ["C", 0.5013, 0.334, 0.609], ["C", 0.6657, 0.6648, 0.6087], ["C", 0.836, 0.0023, 0.6094], ["C", 0.6662, 0.166, 0.6096], ["C", 0.8323, 0.5005, 0.6088], ["C", 0.9988, 0.8349, 0.6082], ["C", 0.001, 0.3356, 0.6086], ["Si", 0.1661, 0.6664, 0.5654], ["Si", 0.3336, 0.0005, 0.5654], ["Si", 0.1672, 0.1669, 0.5656], ["Si", 0.3335, 0.4993, 0.5655], ["Si", 0.5004, 0.8334, 0.5653], ["Si", 0.5003, 0.3336, 0.5658], ["Si", 0.6662, 0.6657, 0.5657], ["Si", 0.8341, 0.0005, 0.5659], ["Si", 0.6665, 0.1664, 0.5659], ["Si", 0.8328, 0.5, 0.5657], ["Si", 0.9993, 0.8338, 0.5654], ["Si", 0.0002, 0.3339, 0.5656], ["C", 0.1667, 0.5, 0.5512], ["C", 0.3333, 0.8333, 0.5512], ["C", 0.1667, 1.0, 0.5512], ["C", 0.3333, 0.3333, 0.5512], ["C", 0.5, 0.6667, 0.5512], ["C", 0.5, 0.1667, 0.5512], ["C", 0.6667, 0.5, 0.5512], ["C", 0.8333, 0.8333, 0.5512], ["C", 0.6667, 1.0, 0.5512], ["C", 0.8333, 0.3333, 0.5512], ["C", 0.0, 0.6667, 0.5512], ["C", 0.0, 0.1667, 0.5512], ["Si", 0.1667, 0.5, 0.5082], ["Si", 0.3333, 0.8333, 0.5082], ["Si", 0.1667, 1.0, 0.5082], ["Si", 0.3333, 0.3333, 0.5082], ["Si", 0.5, 0.6667, 0.5082], ["Si", 0.5, 0.1667, 0.5082], ["Si", 0.6667, 0.5, 0.5082], ["Si", 0.8333, 0.8333, 0.5082], ["Si", 0.6667, 1.0, 0.5082], ["Si", 0.8333, 0.3333, 0.5082], ["Si", 0.0, 0.6667, 0.5082], ["Si", 0.0, 0.1667, 0.5082], ["C", 0.1667, 0.6667, 0.4939], ["C", 0.3333, 0.0, 0.4939], ["C", 0.1667, 0.1667, 0.4939], ["C", 0.3333, 0.5, 0.4939], ["C", 0.5, 0.8333, 0.4939], ["C", 0.5, 0.3333, 0.4939], ["C", 0.6667, 0.6667, 0.4939], ["C", 0.8333, 0.0, 0.4939], ["C", 0.6667, 0.1667, 0.4939], ["C", 0.8333, 0.5, 0.4939], ["C", 0.0, 0.8333, 0.4939], ["C", 0.0, 0.3333, 0.4939], ["Si", 0.1667, 0.6667, 0.451], ["Si", 0.3333, 0.0, 0.451], ["Si", 0.1667, 0.1667, 0.451], ["Si", 0.3333, 0.5, 0.451], ["Si", 0.5, 0.8333, 0.451], ["Si", 0.5, 0.3333, 0.451], ["Si", 0.6667, 0.6667, 0.451], ["Si", 0.8333, 0.0, 0.451], ["Si", 0.6667, 0.1667, 0.451], ["Si", 0.8333, 0.5, 0.451], ["Si", 0.0, 0.8333, 0.451], ["Si", 0.0, 0.3333, 0.451], ["C", 1.0, 0.5, 0.4368], ["C", 0.1667, 0.8333, 0.4368], ["C", 0.0, 0.0, 0.4368], ["C", 0.1667, 0.3333, 0.4368], ["C", 0.3333, 0.6667, 0.4368], ["C", 0.3333, 0.1667, 0.4368], ["C", 0.5, 0.5, 0.4368], ["C", 0.6667, 0.8333, 0.4368], ["C", 0.5, 1.0, 0.4368], ["C", 0.6667, 0.3333, 0.4368], ["C", 0.8333, 0.6667, 0.4368], ["C", 0.8333, 0.1667, 0.4368], ["Si", 1.0, 0.5, 0.3938], ["Si", 0.1667, 0.8333, 0.3938], ["Si", 0.0, 0.0, 0.3938], ["Si", 0.1667, 0.3333, 0.3938], ["Si", 0.3333, 0.6667, 0.3938], ["Si", 0.3333, 0.1667, 0.3938], ["Si", 0.5, 0.5, 0.3938], ["Si", 0.6667, 0.8333, 0.3938], ["Si", 0.5, 1.0, 0.3938], ["Si", 0.6667, 0.3333, 0.3938], ["Si", 0.8333, 0.6667, 0.3938], ["Si", 0.8333, 0.1667, 0.3938], ["C", 0.1667, 0.6667, 0.3795], ["C", 0.3333, 0.0, 0.3795], ["C", 0.1667, 0.1667, 0.3795], ["C", 0.3333, 0.5, 0.3795], ["C", 0.5, 0.8333, 0.3795], ["C", 0.5, 0.3333, 0.3795], ["C", 0.6667, 0.6667, 0.3795], ["C", 0.8333, 0.0, 0.3795], ["C", 0.6667, 0.1667, 0.3795], ["C", 0.8333, 0.5, 0.3795], ["C", 0.0, 0.8333, 0.3795], ["C", 0.0, 0.3333, 0.3795], ["H", 0.1667, 0.6667, 0.3552], ["H", 0.3333, 0.0, 0.3552], ["H", 0.1667, 0.1667, 0.3552], ["H", 0.3333, 0.5, 0.3552], ["H", 0.5, 0.8333, 0.3552], ["H", 0.5, 0.3333, 0.3552], ["H", 0.6667, 0.6667, 0.3552], ["H", 0.8333, 0.0, 0.3552], ["H", 0.6667, 0.1667, 0.3552], ["H", 0.8333, 0.5, 0.3552], ["H", 0.0, 0.8333, 0.3552], ["H", 0.0, 0.3333, 0.3552], ["Si", 0.9994, 0.4998, 0.9992], ["Si", 0.1658, 0.8325, 0.0006], ["Si", 0.0, 0.9993, 0.0005], ["Si", 0.1668, 0.3308, 0.9998], ["Si", 0.3316, 0.6662, 0.9993], ["Si", 0.3352, 0.1654, 0.0003], ["Si", 0.4975, 0.4997, 0.9999], ["Si", 0.666, 0.8335, 0.9993], ["Si", 0.4982, 0.999, 0.9996], ["Si", 0.6665, 0.3351, 0.9998], ["Si", 0.8309, 0.6648, 0.0005], ["Si", 0.8307, 0.1659, 0.9998], ["C", 0.1663, 0.666, 0.014], ["C", 0.3332, 0.9985, 0.0144], ["C", 0.1666, 0.1652, 0.0142], ["C", 0.3311, 0.4995, 0.0138], ["C", 0.4993, 0.8326, 0.0135], ["C", 0.4997, 0.3345, 0.0141], ["C", 0.665, 0.6666, 0.0139], ["C", 0.833, 0.9997, 0.0138], ["C", 0.6649, 0.1662, 0.0139], ["C", 0.8336, 0.5004, 0.0142], ["C", 0.9982, 0.8323, 0.0143], ["C", 0.9995, 0.332, 0.0132], ["Si", 0.1666, 0.6664, 0.0569], ["Si", 0.3335, 0.9996, 0.0572], ["Si", 0.1665, 0.1664, 0.0571], ["Si", 0.3327, 0.4999, 0.0569], ["Si", 0.4997, 0.8331, 0.0568], ["Si", 0.5, 0.3337, 0.057], ["Si", 0.6662, 0.6666, 0.057], ["Si", 0.8332, 0.9998, 0.057], ["Si", 0.6661, 0.1664, 0.0569], ["Si", 0.8334, 0.5001, 0.057], ["Si", 0.9995, 0.8331, 0.0572], ["Si", 0.9999, 0.333, 0.0567], ["C", 0.1667, 0.5, 0.0714], ["C", 0.3333, 0.8333, 0.0714], ["C", 0.1667, 1.0, 0.0714], ["C", 0.3333, 0.3333, 0.0714], ["C", 0.5, 0.6667, 0.0714], ["C", 0.5, 0.1667, 0.0714], ["C", 0.6667, 0.5, 0.0714], ["C", 0.8333, 0.8333, 0.0714], ["C", 0.6667, 1.0, 0.0714], ["C", 0.8333, 0.3333, 0.0714], ["C", 0.0, 0.6667, 0.0714], ["C", 0.0, 0.1667, 0.0714], ["Si", 0.1667, 0.5, 0.1144], ["Si", 0.3333, 0.8333, 0.1144], ["Si", 0.1667, 1.0, 0.1144], ["Si", 0.3333, 0.3333, 0.1144], ["Si", 0.5, 0.6667, 0.1144], ["Si", 0.5, 0.1667, 0.1144], ["Si", 0.6667, 0.5, 0.1144], ["Si", 0.8333, 0.8333, 0.1144], ["Si", 0.6667, 1.0, 0.1144], ["Si", 0.8333, 0.3333, 0.1144], ["Si", 0.0, 0.6667, 0.1144], ["Si", 0.0, 0.1667, 0.1144], ["C", 0.1667, 0.6667, 0.1287], ["C", 0.3333, 0.0, 0.1287], ["C", 0.1667, 0.1667, 0.1287], ["C", 0.3333, 0.5, 0.1287], ["C", 0.5, 0.8333, 0.1287], ["C", 0.5, 0.3333, 0.1287], ["C", 0.6667, 0.6667, 0.1287], ["C", 0.8333, 0.0, 0.1287], ["C", 0.6667, 0.1667, 0.1287], ["C", 0.8333, 0.5, 0.1287], ["C", 0.0, 0.8333, 0.1287], ["C", 0.0, 0.3333, 0.1287], ["Si", 0.1667, 0.6667, 0.1716], ["Si", 0.3333, 0.0, 0.1716], ["Si", 0.1667, 0.1667, 0.1716], ["Si", 0.3333, 0.5, 0.1716], ["Si", 0.5, 0.8333, 0.1716], ["Si", 0.5, 0.3333, 0.1716], ["Si", 0.6667, 0.6667, 0.1716], ["Si", 0.8333, 0.0, 0.1716], ["Si", 0.6667, 0.1667, 0.1716], ["Si", 0.8333, 0.5, 0.1716], ["Si", 0.0, 0.8333, 0.1716], ["Si", 0.0, 0.3333, 0.1716], ["C", 1.0, 0.5, 0.1858], ["C", 0.1667, 0.8333, 0.1858], ["C", 0.0, 0.0, 0.1858], ["C", 0.1667, 0.3333, 0.1858], ["C", 0.3333, 0.6667, 0.1858], ["C", 0.3333, 0.1667, 0.1858], ["C", 0.5, 0.5, 0.1858], ["C", 0.6667, 0.8333, 0.1858], ["C", 0.5, 1.0, 0.1858], ["C", 0.6667, 0.3333, 0.1858], ["C", 0.8333, 0.6667, 0.1858], ["C", 0.8333, 0.1667, 0.1858], ["Si", 1.0, 0.5, 0.2288], ["Si", 0.1667, 0.8333, 0.2288], ["Si", 0.0, 0.0, 0.2288], ["Si", 0.1667, 0.3333, 0.2288], ["Si", 0.3333, 0.6667, 0.2288], ["Si", 0.3333, 0.1667, 0.2288], ["Si", 0.5, 0.5, 0.2288], ["Si", 0.6667, 0.8333, 0.2288], ["Si", 0.5, 1.0, 0.2288], ["Si", 0.6667, 0.3333, 0.2288], ["Si", 0.8333, 0.6667, 0.2288], ["Si", 0.8333, 0.1667, 0.2288], ["C", 0.1667, 0.6667, 0.2431], ["C", 0.3333, 0.0, 0.2431], ["C", 0.1667, 0.1667, 0.2431], ["C", 0.3333, 0.5, 0.2431], ["C", 0.5, 0.8333, 0.2431], ["C", 0.5, 0.3333, 0.2431], ["C", 0.6667, 0.6667, 0.2431], ["C", 0.8333, 0.0, 0.2431], ["C", 0.6667, 0.1667, 0.2431], ["C", 0.8333, 0.5, 0.2431], ["C", 0.0, 0.8333, 0.2431], ["C", 0.0, 0.3333, 0.2431], ["H", 0.1667, 0.6667, 0.2675], ["H", 0.3333, 0.0, 0.2675], ["H", 0.1667, 0.1667, 0.2675], ["H", 0.3333, 0.5, 0.2675], ["H", 0.5, 0.8333, 0.2675], ["H", 0.5, 0.3333, 0.2675], ["H", 0.6667, 0.6667, 0.2675], ["H", 0.8333, 0.0, 0.2675], ["H", 0.6667, 0.1667, 0.2675], ["H", 0.8333, 0.5, 0.2675], ["H", 0.0, 0.8333, 0.2675], ["H", 0.0, 0.3333, 0.2675], ["O", 0.2516, 0.6264, 0.7129], ["O", 0.5141, 0.014, 0.782], ["O", 0.5282, 0.731, 0.7996], ["O", 0.8306, 0.8302, 0.9152], ["O", 0.0347, 0.1365, 0.8334], ["O", 0.8788, 0.2966, 0.8376], ["O", 0.6682, 0.3366, 0.9631], ["O", 0.3716, 0.3635, 0.7146], ["O", 0.85, 0.1866, 0.6605], ["Zr", 0.6982, 0.1908, 0.8676], ["O", 0.0019, 0.6675, 0.9036], ["Zr", 0.4914, 0.3458, 0.8748], ["O", 0.2367, 0.9761, 0.7858], ["O", 0.6188, 0.0046, 0.8444], ["O", 0.127, 0.3583, 0.7182], ["Zr", 0.9188, 0.94, 0.7503], ["Zr", 0.9398, 0.2011, 0.8011], ["O", 0.6551, 0.3368, 0.8455], ["Zr", 0.6545, 0.6441, 0.9315], ["O", 0.3017, 0.1921, 0.8527], ["O", 0.0022, 0.9993, 0.962], ["Sc", 0.1942, 0.1574, 0.9364], ["O", 0.2456, 0.7344, 0.7698], ["O", 0.1028, 0.0906, 0.7203], ["Zr", 0.2038, 0.015, 0.6915], ["Zr", 0.723, 0.7356, 0.6938], ["O", 0.3221, 0.3237, 0.9076], ["Zr", 0.5057, 0.514, 0.7994], ["O", 0.0929, 0.3741, 0.7792], ["Sc", 0.1008, 0.0869, 0.8722], ["Zr", 0.5203, 0.3208, 0.6971], ["O", 0.6781, 0.5258, 0.7125], ["Sc", 0.2332, 0.3051, 0.7522], ["O", 0.8552, 0.2052, 0.7188], ["O", 0.6644, 0.3309, 0.6611], ["Zr", 0.4742, 0.8742, 0.8159], ["O", 0.1557, 0.8308, 0.9636], ["Zr", 0.8234, 0.6056, 0.7503], ["Zr", 0.8307, 0.0162, 0.9312], ["O", 0.9657, 0.5623, 0.7783], ["Zr", 0.9836, 0.1573, 0.6923], ["O", 0.9366, 0.7796, 0.7153], ["O", 0.1426, 0.9712, 0.9054], ["Sc", 0.1013, 0.7619, 0.8006], ["O", 0.4954, 0.5111, 0.9625], ["Zr", 0.1493, 0.7944, 0.8695], ["Zr", 0.4504, 0.8358, 0.9277], ["Sc", 0.8249, 0.3381, 0.6907], ["O", 0.6906, 0.5059, 0.7884], ["O", 0.6358, 0.503, 0.9021], ["Zr", 0.3131, 0.4893, 0.691], ["O", 0.3348, 0.6673, 0.9615], ["O", 0.026, 0.0201, 0.661], ["O", 0.3178, 0.8335, 0.8979], ["O", 0.4832, 0.9783, 0.66], ["O", 0.4899, 0.4876, 0.6615], ["O", 0.0716, 0.119, 0.7768], ["Zr", 0.3038, 0.4849, 0.9297], ["O", 0.9869, 0.624, 0.8374], ["O", 0.4978, 0.9962, 0.9617], ["O", 0.3757, 0.1188, 0.7196], ["O", 0.8278, 0.9512, 0.709], ["O", 0.2765, 0.8017, 0.8334], ["Zr", 0.4063, 0.8217, 0.6915], ["O", 0.5166, 0.9227, 0.7299], ["Zr", 0.6911, 0.1322, 0.7503], ["O", 0.8266, 0.6698, 0.9626], ["O", 0.487, 0.6703, 0.9136], ["O", 0.7933, 0.2756, 0.7831], ["O", 0.4948, 0.4868, 0.8422], ["Sc", 0.5165, 0.7324, 0.7511], ["O", 0.84, 0.6767, 0.6605], ["O", 0.7091, 0.7368, 0.7476], ["O", 0.801, 0.0325, 0.7715], ["Sc", 0.0147, 0.6795, 0.6874], ["O", 0.3446, 0.1691, 0.661], ["Sc", 0.6383, 0.1869, 0.935], ["O", 0.8194, 0.1551, 0.9623], ["O", 0.6699, 0.8261, 0.659], ["O", 0.1033, 0.9223, 0.8429], ["O", 0.9459, 0.5238, 0.7211], ["O", 0.3348, 0.1604, 0.9637], ["Zr", 0.0072, 0.8105, 0.9342], ["O", 0.67, 0.8378, 0.9616], ["O", 0.6484, 0.0003, 0.9112], ["O", 0.1632, 0.5002, 0.9058], ["Zr", 0.2056, 0.1133, 0.811], ["O", 0.2291, 0.8495, 0.7107], ["O", 0.1624, 0.3296, 0.6603], ["Zr", 0.1163, 0.5337, 0.7498], ["O", 0.0106, 0.1335, 0.9077], ["O", 0.1593, 0.8409, 0.6584], ["Sc", 0.9801, 0.4755, 0.9193], ["O", 0.9859, 0.5035, 0.6607], ["O", 0.3345, 0.6581, 0.6582], ["Sc", 0.3406, 0.9476, 0.7515], ["O", 0.3731, 0.5271, 0.761], ["O", 0.5079, 0.6887, 0.7051], ["O", 0.1787, 0.3253, 0.962], ["O", 0.3543, 0.3009, 0.7898], ["O", 0.538, 0.1908, 0.8951], ["O", 0.8169, 0.2859, 0.9057], ["Zr", 0.8302, 0.4419, 0.8164], ["O", 0.9502, 0.7965, 0.7752], ["O", 0.6557, 0.2672, 0.7212], ["O", 0.9998, 0.5004, 0.9626]]}, "definitions": "The barrier for holes is the channel's valence edge less the insulator's, and that for electrons is the insulator's conduction edge less the channel's. By our own rule, the glass's valence edge passes over one filled level for every 20 anions, which in oxides usually puts it 0.2 to 0.7 eV under the highest, and with nitrogen can put it further. Its conduction edge passes over up to as many empty levels that are spread over fewer than ten atoms.", "run_times": ["r²SCAN and HSE06 on the channel's crystal (8 atoms): 8 s on 16 vCPUs (Intel Xeon).", "melt, quench and vibrations of the glass with PET-MAD, 6 runs (97 atoms): 780 to 2,124 s each on 4 vCPUs (AMD EPYC, Intel Xeon).", "r²SCAN relaxation of the glass in the DFT code, 6 runs (97 atoms): 97 to 454 s each on 16 vCPUs (Intel Xeon).", "levels of the glass in the DFT code, once with HSE06 and twice with dielectric-dependent PBE0, 6 runs (97 atoms): 196 to 343 s each on 16 vCPUs (AMD EPYC, Intel Xeon).", "melt and quench of the insulator on the channel with PET-MAD, 10 runs (274 atoms): 585 to 1,461 s each on 16 vCPUs (AMD EPYC, Intel Xeon).", "r²SCAN relaxation of the stack in the DFT code, 10 runs (370 atoms): 207 to 646 s each on 16 vCPUs (AMD EPYC, Intel Xeon)."]}